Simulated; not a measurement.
{"formula": "Hf3CuBi", "space_group": "C2/m", "property": "optical response and colour of a metal", "method": {"name": "r²SCAN", "program": "dft", "known_error": "In our tests on 21 metals, its reflectance near 633 nm missed the measured one by 4 percentage points in the median, but by 19 to 28 in copper, TiN and AuAl₂, and in an earlier test by 38 in VN."}, "notes": ["The spectrum is that of independent particles, without local fields or spin–orbit coupling. The free electrons' damping isn't calculated, but taken as 0.1 eV. The transitions between bands are smeared by 0.1 eV, and their lifetimes, which would smooth peaks and dips, are left out.", "A reflectance is a flat surface's at normal incidence, and the colour is that of its mirror reflection in daylight. They and ε are means over polarisations. The film is free-standing and has that mean ε, and the sunlight is AM1.5G. The sphere is far smaller than the wavelength, and a value for a range is a mean over photon energy.", "r²SCAN puts the filled d bands of Cu too high, so any transitions from them begin too low, in a true metal by some tenths of an eV.", "The lowest plasmon is taken as the first energy at which ε₁ rises through zero with an ε₂ under 2, or under 5 if that zero is sharp. The strongest peak of energy loss can lie far higher. Over 8 eV ε₁ often grazes zero, so the plasmon can be many eV wide, and another zero could have counted. Its energy hasn't been tested against measurement."], "structure": {"cell": {"a": 14.7, "b": 3.707, "c": 7.737, "beta": 91}, "sites": [["Hf", "4i", 0.0401, 0, 0.2385], ["Hf", "4i", 0.252, 0, 0.79], ["Hf", "4i", 0.4003, 0, 0.4486], ["Cu", "4i", 0.2084, 0, 0.4335], ["Bi", "4i", 0.3923, 0, 0.0612]], "relaxed_in": "r²SCAN", "starting_structure": "a calculated one from the Alexandria database"}, "values": {"unscreened_plasma_energy_of_free_electrons_eV": 2.67, "least_unscreened_plasma_energy_over_polarisations_eV": 1.72, "polarisation_of_plasmon_and_onset": "in the direction in which the crystal conducts best", "lowest_plasmon_eV": 16.01, "interband_onset_eV": null, "reflectance_percent": {"450 nm": 47, "550 nm": 49, "633 nm": 53, "650 nm": 53}, "permittivity_at_633_nm": {"ε1": 1.7, "ε2": 20}, "interband_ε2": {"0.5 eV": 60, "0.75 eV": 36, "1 eV": 29, "1.25 eV": 27, "1.5 eV": 25, "2 eV": 20, "3 eV": 14, "5 eV": 11}, "colour_CIELAB": {"L*": 76, "a*": 2, "b*": 3, "C*": 3}, "sunlight_absorbed_by_an_opaque_piece_percent": 46, "daylight_through_a_10_nm_film_percent": 26, "width_of_hyperbolic_range_eV": 0.0, "absorption_of_a_small_sphere_in_water_um2_per_um3": {"400 to 700 nm": 15, "700 to 1350 nm": 5.1}, "mean_interband_ε2_from_800_to_2500_nm": 32}, "ground_state": {"method": "r²SCAN", "program": "dft", "energy_above_hull_meV_per_atom": 92, "magnetic_order": "none"}, "notes_on_the_results": {"notes": ["The free electrons' plasma energy is 2.67 eV (3.6 along b, 2.3 at 28° from a and 1.7 at 29° from c). The plasmon is given for light polarised in the direction in which the crystal conducts best. That polarisation's ε₁ first rises through zero at 1.12 eV, but with an ε₂ of 20 that is too damped to count as a plasmon. The lowest zero that is sharp, or has little loss, is the plasmon at 16.01 eV.", "For light polarised in the direction in which the crystal conducts best, the ε₂ of the transitions between bands is already over 1 at 0.3 eV, the lowest energy that is looked at, so no onset is given. A clear window, in which it stays under 1 just above the plasmon, is looked for only where the plasmon lies under 5 eV.", "The absorption of a small sphere of it in water has no strong, clear peak between 0.5 and 5 eV, but rises to 45 μm² per μm³ by 5 eV. The sphere's plasmon needs ε₁ near −3.5 and a small ε₂.", "From 4.05 eV to 5.33 eV, ε₁ is negative for one polarisation and positive for another, and that is the widest of several such stretches. But to count as hyperbolic it has to be larger in size than ε₂ in both, and no such range is 0.05 eV wide. Within that stretch it comes nearest at 4.96 eV, where ε is −1.5 + 10i at 27° from a and 1.9 + 12i at 28° from c."]}, "run_times": {"this_property": ["r²SCAN single point with independent-particle optics (10 atoms, 270 k-points, 205 bands, k·p interpolation between the k-points): 6.4 min on 4 vCPUs (Intel Xeon)."]}}